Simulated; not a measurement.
{"formula": "BaSrCa2Se4", "space_group": "P2/m", "property": "electronic permittivity and Born charges", "method": {"name": "HSE06 perturbation theory, with the ions held, on the structure from r²SCAN+rVV10", "program": "dft", "known_error": "In our tests of HSE06 on 19 crystals without moments, the electronic permittivity was typically 2% from the measured one, and at worst 35% too low."}, "notes": ["The indices and the reflectance, at normal incidence, hold well below the gap and above the vibrations, and the polarisability is by Clausius and Mossotti's relation. A single permittivity is a mean over directions, and the single index and the reflectance follow from the mean electronic permittivity. The principal indices are listed lowest first, and the birefringence is their spread.", "Tensors have x along a and y in the plane of a and b, and a Born tensor is that of the atom at its site's listed position, with a row for each direction of the field. An element's sites are numbered in the structure's order.", "The structure's stability wasn't tested in HSE06.", "The remaining notes are on the crystal's structure and ground state.", "The gap in r²SCAN+rVV10 is typically 20 to 30% too narrow, by our tests."], "caution": "Some of these results are doubtful; see the notes after them.", "values": {"electronic_permittivity": 4.87, "refractive_index": 2.21, "principal_refractive_indices": [2.203, 2.205, 2.213], "birefringence": 0.009, "reflectance_below_the_gap": 0.142, "electronic_polarisability_Å3_per_formula_unit": 31.6, "electronic_permittivity_tensor": [[4.86, 0, 0], [0, 4.86, 0], [0, 0, 4.89]], "born_charges_e": [{"site": "Ba", "mean": 2.55, "tensor": [[2.49, 0, 0.02], [0, 2.47, 0], [0.02, 0, 2.68]]}, {"site": "Sr", "mean": 2.38, "tensor": [[2.32, 0, -0.01], [0, 2.33, 0], [-0.01, 0, 2.5]]}, {"site": "Ca1", "mean": 2.34, "tensor": [[2.41, 0, 0], [0, 2.38, 0], [0.01, 0, 2.22]]}, {"site": "Ca2", "mean": 2.31, "tensor": [[2.35, 0, -0.01], [0, 2.38, 0], [-0.01, 0, 2.2]]}, {"site": "Se1", "mean": -2.38, "tensor": [[-2.39, 0, 0.02], [0, -2.37, 0], [0.02, 0, -2.39]]}, {"site": "Se2", "mean": -2.41, "tensor": [[-2.39, 0, -0.02], [0, -2.41, 0], [-0.02, 0, -2.41]]}]}, "structure": {"cell": {"a": 7.554, "b": 4.358, "c": 7.575, "beta": 109.39}, "sites": [["Ba", "1a", 0, 0, 0], ["Sr", "1e", 0.5, 0.5, 0], ["Ca", "1f", 0, 0.5, 0.5], ["Ca", "1g", 0.5, 0, 0.5], ["Se", "2m", 0.2505, 0, 0.7324], ["Se", "2n", 0.264, 0.5, 0.2727]], "relaxed_in": "r²SCAN+rVV10", "starting_structure": "a calculated one from the Alexandria database"}, "ground_state": {"method": "r²SCAN+rVV10", "program": "dft", "energy_above_hull_meV_per_atom": 34, "magnetic_order": "none"}, "notes_on_the_results": {"notes": ["Those differ slightly, which adds to the error of any difference between the runs, and can by itself fail a check.", "The field's k-mesh was a little too coarse. So HSE06's response is corrected by two thirds of the change that r²SCAN shows from that mesh to a converged one, since HSE06's electronic permittivity changed by about that share in our tests. Uncorrected, the mean electronic permittivity is 4.78."]}, "run_times": {"this_property": ["HSE06 single point (8 atoms, 16 k-points): 8 s on 16 vCPUs (Intel Xeon).", "HSE06 DFPT permittivity and Born charges with their ground state (8 atoms, 16 k-points): 5.4 min on 16 vCPUs (Intel Xeon).", "r²SCAN DFPT permittivity and Born charges with their ground state (8 atoms, 16 k-points): 2.3 min on 4 vCPUs (Intel Xeon).", "r²SCAN DFPT permittivity and Born charges with their ground state (8 atoms, 54 k-points, further k-points of its own for the field's response): 23 s on 16 vCPUs (AMD EPYC).", "Together these used 1.7 vCPU-hours."]}}